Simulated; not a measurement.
{"property": "adsorption energy", "adsorbate": "Hf(NMe2)4", "adsorbate_name": "tetrakis(dimethylamido)hafnium", "adsorbate_formula": "C8H24HfN4", "surface": "bare W(110)", "series": ["Adsorption of compounds of Hf on bare W(110), changing the ligands", "Adsorption of the compounds M(NMe2)4 on bare W(110), changing the central atom M", "Adsorption of Hf(NMe2)4 on the close-packed faces of bare metals, changing the metal", "Adsorption of Hf(NMe2)4 on the metals, nitrides and oxides that meet in selective deposition, changing the surface"], "definition": "The energy of the slab with one adsorbate, less those of the relaxed clean slab and the free adsorbate, so that a negative one means binding. It has no zero-point, thermal or spin–orbit term.", "method": "Plane-wave PAW DFT, with a dipole correction and Gaussian smearing of 0.2 eV, extrapolated to none. r²SCAN+rVV10 relaxed the slabs at a cutoff of 570 eV with a Γ-centred 3×3 mesh. rev-vdW-DF2 and vdW-DF2 each relaxed the lowest structure and its references again, with no search of its own (so a looser form may be lower in it) and with the slab scaled to its own lattice, at 510 eV (570 for vdW-DF2). The free adsorbate is in a box, at Γ with 0.01 eV of smearing, relaxed from a conformer that the learned potential OrbMol chose. The DFT code's cutoffs are the middle of a smooth edge, and its single points have its search for lower electronic states. The slab's runs have no spin.", "slab": "The slab was cut from the bulk crystal, with 4 atomic layers. The lowest 2 are held at the bulk's places. Its cell has 64 W, and one adsorbate on one side, which is 0.88 per nm².", "search": "The learned potential PET-MAD with D3 and another learned potential proposed poses from 240 starts and 48 further moves. DFT took a few steps in 9 trials, and went on to relax 6. The search was for the whole molecule, and didn't look for its reactions, whose products may lie much lower. Starts were put in contact, so a barrier may lie between the gas and a structure here.", "known_errors": "Against 16 measured energies of NH₃ and small organic molecules on Cu, Ag, Au and Pt, r²SCAN+rVV10 failed our check. It missed them by 0.22 eV on average (31% of their mean), always binding too strongly, and changes between like cases by 0.22 eV (42%). The other methods' errors in the energies were 11% in rev-vdW-DF2, 34% in vdW-DF2 and 55% in RPBE (4 cases). None of those adsorbates had Hf. Against the RPA on its own structures, on Cu, Ru, Mo and TiN, r²SCAN+rVV10 bound molecules more strongly by 0.42 eV on average (44%, in 38 cases), and atoms and radicals by 0.45 eV (12%, in 17). rev-vdW-DF2 did so by 21% and 13%. In 70 random cases, two searches that were at least as thorough as this one differed by over 0.05 eV in five (by up to 1.2 eV, or about 50%), and in a sixth only one of them found a minimum with the molecule whole. So a lower structure is missed in a few per cent or more. In 25 cases, 1.3 to 2 times the area moved the energy by 0.02 eV on average (1%), and 0.19 at most. On ten metallic faces two more held layers moved CO's and O's energies by 0.06 eV on average (2%), and by 0.13 at most.", "adsorption_energy_eV": {"r²SCAN+rVV10": -4.01, "rev-vdW-DF2": -3.47, "vdW-DF2": -1.83}, "agreement": "The 3 functionals agree on the sign. They span 2.18 eV, or 54% of r²SCAN+rVV10's value.", "lower_product_from_another_start": {"about": "So in r²SCAN+rVV10 the whole adsorbate is at best metastable. The barrier to this wasn't calculated and may be high, and other products may lie lower.", "binding": "It is split into C8H23HfN4 (bonded to the surface's W) and H (bonded to the surface's W). Within the adsorbate 1 C–H bond opened.", "energy_from_the_same_zero_eV": {"r²SCAN+rVV10": -5.07, "rev-vdW-DF2": -4.35, "vdW-DF2": -2.14}}, "log10_of_the_desorption_rate_per_s": {"about": "Only an estimate, which takes the binding energy for the barrier. Its prefactor of 1e16 per second is assumed, and could be off by two or three powers of ten. Each 0.1 eV of error in the energy is about another, and r²SCAN+rVV10 mostly binds too strongly, so the true rate is probably higher, and may lie outside the range. A reaction may come first.", "150 °C": {"r²SCAN+rVV10": -32, "range_over_the_functionals": [-32, -6]}, "300 °C": {"r²SCAN+rVV10": -19, "range_over_the_functionals": [-19, 0]}}, "in_r²SCAN+rVV10": {"geometry": {"about": "A bond here is a distance within 0.4 Å of the sum of two covalent radii, or 0.3 Å with H.", "binding": "3 of its N are each bonded to 1 W of the surface.", "bonds_to_the_surface": {"adsorbate N (which had bonds to 2 C and 1 Hf) to surface W": {"ang": [2.3, 2.31, 2.31], "bond_index_ICOBI": [0.37, 0.38, 0.38]}}, "height_of_its_lowest_N_over_the_outermost_W_ang": 2.32, "its_most_changed_bonds_free_and_adsorbed_ang": {"Hf–N": [[2.035, 2.174], [2.034, 2.15], [2.034, 2.15], [2.034, 2.072]], "C–N": [[1.445, 1.473], [1.449, 1.473], [1.445, 1.466], [1.449, 1.467]], "C–H": [[1.1, 1.127], [1.101, 1.127], [1.1, 1.086], [1.1, 1.111]]}, "largest_move_in_the_slab_but_for_H_ang": {"W": 0.17}, "shortest_distance_to_its_periodic_images_ang": 3.11}, "parts_of_the_energy_eV": {"straining_the_slab": 0.45, "straining_the_adsorbate": 1.53, "between_its_periodic_images_without_the_slab": -0.04, "joining_the_two_in_those_shapes": -5.95}, "rVV10's_term_within_the_whole_eV": -1.44, "bader_charges_e": {"net_on_the_adsorbate's_atoms": -0.37, "at_its_closest_bonds_before_and_after": {"adsorbate N (which had bonds to 2 C and 1 Hf)": [-1.27, -1.24], "surface W": [-0.06, 0.09]}}, "dipole_of_the_free_adsorbate_debye": 0.01, "work_function_clean_and_covered_eV": [4.99, 3.17], "d_band_centre_of_the_clean_site_from_the_fermi_level_eV": {"W": 0.0}, "other_relaxed_structures": [{"binding": "3 of its N are each bonded to 1 W of the surface; 1 of its H is bonded to 1 W of the surface.", "closest_bonds": ["adsorbate N (which had bonds to 2 C and 1 Hf) to surface W, 2.29 Å", "adsorbate N (which had bonds to 2 C and 1 Hf) to surface W, 2.30 Å"], "energy_from_the_same_zero_eV": -3.96}, {"binding": "Its Hf is bonded to 2 W of the surface; 2 of its N are each bonded to 1 W of the surface.", "closest_bonds": ["adsorbate Hf (which had bonds to 4 N) to surface W, 3.14 Å", "adsorbate Hf (which had bonds to 4 N) to surface W, 3.16 Å"], "energy_from_the_same_zero_eV": -3.73}], "structure": {"about": "In Å, from the slab's nearest atom, with z along the outward normal.", "cell_ang": [[10.951, 0.0, 0.0], [-3.65, 10.325, 0.0], [0.0, 0.0, 31.0]], "adsorbate": ["Hf 2.16 -3.49 2.68", "C 4.12 -1.18 3.06", "N 4.07 -2.53 2.46", "C 5.26 -3.23 2.94", "H 4.08 -1.25 4.15", "H 5.06 -0.68 2.77", "H 3.31 -0.55 2.70", "H 6.18 -2.79 2.50", "H 5.25 -4.29 2.68", "H 5.37 -3.11 4.03", "C 1.07 -2.71 5.74", "N 1.92 -3.31 4.74", "C 2.99 -4.05 5.38", "H 1.64 -2.02 6.38", "H 0.26 -2.15 5.28", "H 0.62 -3.47 6.40", "H 3.66 -4.52 4.65", "H 2.60 -4.86 6.02", "H 3.62 -3.41 6.02", "C -0.90 -2.76 2.75", "N 0.41 -2.25 2.35", "C 0.45 -0.85 2.75", "H -1.11 -2.55 3.81", "H -1.00 -3.82 2.57", "H -1.72 -2.21 2.21", "H 1.42 -0.39 2.57", "H -0.34 -0.25 2.21", "H 0.19 -0.71 3.81", "C 2.95 -6.49 2.95", "N 1.89 -5.61 2.46", "C 0.64 -6.11 3.06", "H 3.94 -6.13 2.69", "H 2.88 -6.62 4.04", "H 2.86 -7.51 2.51", "H -0.23 -5.56 2.70", "H 0.49 -7.16 2.78", "H 0.69 -6.04 4.15"], "nearest_atoms_of_the_slab": ["W 0.00 0.00 0.00", "W -1.85 -2.62 0.00", "W 0.92 -2.61 0.14", "W 1.80 -5.23 0.18", "W 3.68 -2.58 0.18", "W 6.41 -2.61 -0.01", "W 2.75 -7.79 -0.01", "W -0.93 -5.22 -0.03", "W 2.76 0.00 -0.03", "W 5.50 -0.02 -0.01", "W 0.00 -7.79 -0.01", "W 4.56 -5.19 -0.02", "W -2.73 -0.03 0.01", "W 7.29 -5.21 0.00", "W 5.49 -7.76 0.00"]}}, "as_the_other_functionals_relaxed_it": {"rev-vdW-DF2": {"lattice_longer_by_percent": 0.3, "bond_from_its_N_to_W_ang": 2.31}, "vdW-DF2": {"lattice_longer_by_percent": 2.7, "bond_from_its_N_to_W_ang": 2.43}}, "orbital_levels_from_the_vacuum_eV": {"about": "An empty level within 1.2 eV of the vacuum is left out.", "r²SCAN+rVV10": {"free_adsorbate": {"highest_filled": -4.74}}}, "runs_below": "They are those on the slab with its adsorbate, and any that ran out of memory. The references' had like inputs, and are left out with their warnings. The first steps were stopped after six on purpose, which the DFT code can call a failure.", "run_times": ["run in the DFT code that needed more memory, 4 runs: 73 to 1,183 s each on 8 vCPUs (AMD EPYC).", "relaxations with a learned potential, and not DFT (101 atoms): 74 s on one shared H100.", "search for poses with the learned potential PET-MAD-S 1.6.0 and D3 (101 atoms): 1,154 s on 16 vCPUs (AMD EPYC).", "r²SCAN+rVV10 first steps from several poses in the DFT code, 3 runs (101 atoms): 947 to 1,621 s each on 8 vCPUs (AMD EPYC).", "r²SCAN+rVV10 relaxation, 5 runs (101 atoms): 158 to 1,310 s each on 8 vCPUs (AMD EPYC).", "r²SCAN+rVV10 relaxation (101 atoms): 824 s on 16 vCPUs (AMD EPYC).", "r²SCAN+rVV10 single point, 4 runs (101 atoms): 262 to 567 s each on 16 vCPUs (AMD EPYC).", "rev-vdW-DF2 relaxation, 2 runs (101 atoms): 1,438 to 1,582 s each on 8 vCPUs (AMD EPYC).", "rev-vdW-DF2 single point, 2 runs (101 atoms): 91 to 93 s each on 16 vCPUs (AMD EPYC).", "vdW-DF2 relaxation, 2 runs (101 atoms): 424 to 504 s each on 16 vCPUs (AMD EPYC).", "vdW-DF2 single point, 2 runs (101 atoms): 109 to 121 s each on 16 vCPUs (AMD EPYC)."]}